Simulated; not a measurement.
{"material": "amorphous SiO₂/largely crystalline HfO₂ with an oxide layer of 75% Tc and 25% Nb", "family": "dipole layers between amorphous silica and largely crystalline hafnia", "design": {"dopant": "Nb", "codopant": "Tc", "share": 75}, "added_cations_1e14_per_cm2": {"Nb": 1.81, "Tc": 5.44}, "method": "Learned potentials made this structure. NEP89 quenched the two films, and PET-MAD relaxed them, and then, with every mass set to 25 u, melted the middle of the stack at 5000 K, held it at 3200 K for 4.5 ps, cooled it to 1400 K in 9 ps and then to 100 K, and relaxed it. r²SCAN at 500 eV (PAW, Γ point, dipole correction) then relaxed it for up to 12 steps, towards 0.12 eV/Å. Atoms tagged 0 stayed where the potentials put them, and those tagged 2 moved as one body. The undoped stacks' and crystalline oxides' values were calculated beforehand in the DFT code, with the same PAW files. A threshold shift is the vacuum step of a blank, which is the same stack with a layer of HfO₂, less this stack's. In trials with Tc alone, no chain of bonds joined the silica to the hafnia in 8 of 11 cells. The shift of such a cell is that of two separate faces with the oxide between them, and not of a bonded gate stack.", "check_against_measurements": "This method missed its check: for six elements, differences between mean shifts were 0.32 V off, where 0.25 was allowed and predicting no change gives 0.44. That supports a large change's direction, and not its size. The other quantities are unchecked. No measured shift was compared for Nb. No measured shift was compared for Tc.", "limits": "There is no silicon channel, gate metal or fixed charge, and the layer was put at the interface by hand. The potentials have no explicit long-range electrostatics. PET-MAD's energies favour large dipoles more than r²SCAN's do, so it probably exaggerates differences between layers. The slab's free faces can set its gap. The melt's height is fixed by an assumed volume for each oxide, which the added thickness mostly repeats.", "note": "This is one small glass. Its step scatters from glass to glass by 0.6 to 1.2 V, depending on the layer, so only the mean of many is a prediction. A state's shares are as the DFT code divides it among the atoms, and another division would give other shares.", "zero_of_the_shifts": "The blank only adds HfO₂ to HfO₂, which should shift nothing, yet its vacuum step lies 0.26 ± 0.05 V from that of the stack with no layer, for an unknown cause. So the zero of these shifts is unsure by about that much, and those from the blank were mostly more negative than the measured ones.", "r2SCAN": {"vacuum_step_hafnia_less_silica_eV": -0.237, "slab_gap_eV": 1.332, "highest_filled_state_shares": {"O": 0.94, "Si": 0.0, "Hf": 0.06, "Tc": 0.0, "Nb": 0.0}, "lowest_empty_state_shares": {"O": 0.48, "Si": 0.01, "Hf": 0.0, "Tc": 0.51, "Nb": 0.0}, "threshold_shift_V": -0.217, "largest_force_left_eV_per_angstrom": 0.162, "dopants": {"Nb": {"effective_coordination_number": 5.41, "oxygen_bond_angstrom": 1.974, "share_of_its_oxygens_on_Si": 0.0, "share_of_its_oxygens_on_Hf": 0.92}, "Tc": {"effective_coordination_number": 3.95, "oxygen_bond_angstrom": 1.717, "share_of_its_oxygens_on_Si": 0.08, "share_of_its_oxygens_on_Hf": 0.29}}, "Si_O_Si_bridges": 47, "oxygens_on_one_Si": 2, "O_O_bonds": 0}, "structure_from_the_learned_potentials": {"cell_angstrom": [10.5, 10.5, 32.0], "elements": "O O Si Si Si O O O Si O O Si O O Si O Si O Si Si O O O O O Si O Si O O O O Si O Si Si O O Si O O O O Si O O O O O O Si O O Si O O O O O O Si O Si O Si Si O O O Si Si O O O O O O O Hf O O Hf O Hf O Hf Hf O Hf O Hf Hf O O Hf O O O Hf O O O O O O Hf O O Hf O O Hf O O Hf O Hf O Hf O Hf Hf Hf O Hf O Hf O O O Hf O O O O O O O O O Hf O O Hf O O O O Tc O O O O Nb Tc Tc O O O O O Tc O O O O O Nb O O O O O O Tc Tc O O", "tags": "1110001110011001101110100001111000000010001001111010111100111110101110002211112111212211122112112221222112211121111121111221221112121211221111121111111111111111111111111111111111", "positions_angstrom": [[4.603, 9.33, 10.675], [9.507, 0.695, 10.584], [0.806, 6.441, 10.991], [5.177, 0.056, 6.875], [10.236, 8.836, 7.261], [8.065, 0.122, 8.574], [3.595, 3.458, 12.044], [1.732, 10.34, 10.445], [6.495, 0.806, 12.39], [1.141, 4.42, 7.655], [4.697, 5.555, 5.695], [2.019, 3.519, 11.75], [9.814, 2.22, 12.596], [2.021, 5.082, 5.29], [1.091, 3.98, 6.088], [1.344, 7.868, 11.557], [4.436, 9.142, 12.292], [6.965, 6.523, 6.838], [9.033, 9.97, 9.665], [4.842, 4.8, 9.493], [1.155, 6.389, 9.408], [5.476, 10.496, 8.438], [8.019, 6.775, 9.223], [4.266, 1.364, 6.476], [8.49, 2.088, 6.846], [3.159, 6.142, 5.82], [2.283, 10.496, 5.505], [5.091, 0.203, 9.956], [1.425, 5.048, 11.589], [1.664, 2.51, 10.48], [5.072, 6.193, 10.314], [9.384, 10.019, 6.465], [2.674, 8.983, 6.018], [4.204, 9.258, 6.596], [2.622, 1.268, 6.488], [8.585, 3.684, 6.502], [8.774, 4.814, 7.682], [2.877, 6.382, 7.408], [2.297, 1.184, 9.713], [6.706, 0.15, 6.269], [2.934, 7.616, 5.137], [1.292, 8.655, 6.85], [0.221, 10.116, 12.601], [8.154, 0.487, 6.996], [1.854, 2.555, 5.91], [8.437, 8.862, 10.687], [3.223, 4.65, 9.299], [8.023, 0.43, 12.818], [5.52, 3.632, 10.397], [9.471, 7.399, 7.068], [5.197, 3.555, 12.001], [7.084, 4.106, 5.911], [7.187, 6.884, 11.754], [9.524, 0.678, 12.198], [6.389, 0.712, 10.77], [4.788, 7.585, 12.593], [10.009, 3.853, 5.656], [5.543, 4.683, 8.058], [5.484, 10.178, 13.013], [9.705, 6.49, 11.216], [8.359, 7.239, 10.725], [5.608, 5.006, 12.619], [1.53, 9.471, 11.818], [2.164, 1.002, 8.048], [5.642, 6.426, 11.832], [2.068, 5.464, 8.471], [1.497, 3.014, 13.213], [3.884, 1.279, 10.029], [5.992, 2.33, 12.715], [8.352, 6.4, 7.701], [6.032, 5.204, 6.585], [10.206, 9.215, 8.842], [9.408, 3.286, 25.219], [1.902, 10.146, 24.6], [0.1, 1.363, 19.844], [6.683, 3.133, 17.794], [1.866, 6.038, 18.147], [2.152, 10.054, 21.603], [3.344, 8.547, 25.048], [1.148, 3.393, 15.622], [7.699, 4.627, 23.29], [8.619, 5.012, 21.536], [9.986, 8.63, 26.863], [5.937, 3.734, 23.897], [1.932, 1.552, 26.525], [3.113, 1.51, 24.862], [6.338, 3.218, 19.871], [7.567, 1.398, 19.637], [3.355, 1.234, 21.386], [4.162, 3.328, 25.015], [8.719, 1.367, 25.014], [0.633, 10.435, 22.926], [3.088, 8.004, 23.057], [6.843, 4.703, 25.759], [6.029, 10.439, 23.806], [2.441, 4.943, 22.974], [9.799, 6.98, 24.978], [7.245, 7.693, 26.79], [5.97, 6.567, 25.838], [7.215, 5.152, 19.906], [9.913, 10.122, 24.724], [1.537, 3.502, 24.725], [2.013, 8.598, 26.679], [6.833, 1.959, 24.348], [4.955, 6.543, 21.258], [0.659, 6.873, 26.438], [1.756, 6.762, 24.74], [1.948, 1.631, 23.067], [6.017, 7.266, 22.872], [9.981, 6.754, 21.194], [1.925, 4.977, 26.748], [0.954, 3.403, 22.648], [9.846, 1.689, 23.155], [1.51, 1.19, 17.452], [8.283, 8.698, 18.165], [7.911, 8.88, 23.232], [8.752, 5.19, 24.98], [0.175, 8.442, 22.846], [3.614, 4.851, 21.202], [1.702, 8.262, 16.595], [1.16, 6.692, 22.658], [3.056, 5.123, 25.039], [0.544, 3.335, 26.419], [9.378, 4.209, 14.332], [8.415, 8.49, 25.385], [9.928, 1.37, 26.707], [3.493, 8.396, 21.009], [10.287, 5.116, 23.166], [7.109, 0.597, 22.074], [7.412, 10.283, 25.383], [6.181, 10.486, 20.378], [9.949, 5.161, 26.76], [3.624, 4.55, 14.768], [5.429, 8.338, 24.601], [7.431, 6.828, 24.428], [5.032, 5.71, 23.998], [3.974, 6.713, 26.1], [4.34, 10.471, 25.286], [9.724, 2.72, 17.615], [5.452, 9.075, 22.025], [8.846, 1.641, 21.213], [4.452, 1.111, 23.039], [5.078, 3.836, 22.088], [0.72, 10.22, 26.313], [9.962, 7.599, 18.184], [4.151, 10.149, 20.199], [7.616, 6.882, 21.73], [10.031, 3.485, 21.182], [2.985, 3.231, 15.591], [7.585, 3.187, 21.407], [9.673, 10.205, 21.464], [5.049, 1.796, 20.315], [9.517, 10.356, 17.73], [5.663, 6.328, 19.152], [6.173, 9.931, 16.374], [6.689, 4.438, 16.614], [8.185, 5.192, 16.594], [3.524, 1.799, 14.887], [1.915, 8.591, 19.329], [7.657, 9.014, 16.096], [6.362, 3.851, 15.087], [10.468, 1.3, 18.113], [9.835, 1.56, 15.103], [3.599, 3.29, 17.163], [5.468, 5.582, 17.168], [6.33, 9.996, 18.159], [2.322, 6.554, 21.006], [8.958, 8.362, 21.722], [4.809, 9.108, 15.871], [4.694, 4.6, 19.463], [7.887, 9.044, 20.114], [7.051, 7.221, 18.248], [2.908, 9.548, 12.691], [4.463, 7.688, 19.168], [1.266, 7.603, 18.071], [10.4, 2.901, 14.246], [2.432, 3.131, 21.085], [6.252, 0.941, 15.662]]}, "structure_after_r2SCAN": {"cell_angstrom": [10.5, 10.5, 32.0], "elements": "O O Si Si Si O O O Si O O Si O O Si O Si O Si Si O O O O O Si O Si O O O O Si O Si Si O O Si O O O O Si O O O O O O Si O O Si O O O O O O Si O Si O Si Si O O O Si Si O O O O O O O Hf O O Hf O Hf O Hf Hf O Hf O Hf Hf O O Hf O O O Hf O O O O O O Hf O O Hf O O Hf O O Hf O Hf O Hf O Hf Hf Hf O Hf O Hf O O O Hf O O O O O O O O O Hf O O Hf O O O O Tc O O O O Nb Tc Tc O O O O O Tc O O O O O Nb O O O O O O Tc Tc O O", "tags": "1110001110011001101110100001111000000010001001111010111100111110101110002211112111212211122112112221222112211121111121111221221112121211221111121111111111111111111111111111111111", "positions_angstrom": [[4.609, 9.332, 10.673], [9.502, 0.703, 10.592], [0.806, 6.452, 10.987], [5.177, 0.056, 6.875], [10.236, 8.836, 7.261], [8.065, 0.122, 8.574], [3.595, 3.464, 12.07], [1.731, 10.351, 10.444], [6.487, 0.81, 12.392], [1.141, 4.42, 7.655], [4.697, 5.555, 5.695], [2.023, 3.533, 11.752], [9.771, 2.216, 12.653], [2.021, 5.082, 5.29], [1.091, 3.98, 6.088], [1.338, 7.884, 11.544], [4.438, 9.145, 12.288], [6.965, 6.523, 6.838], [9.036, 9.974, 9.666], [4.839, 4.799, 9.495], [1.154, 6.392, 9.403], [5.476, 10.496, 8.438], [8.022, 6.774, 9.222], [4.266, 1.364, 6.476], [8.49, 2.088, 6.846], [3.159, 6.142, 5.82], [2.283, 10.496, 5.505], [5.092, 0.207, 9.956], [1.434, 5.065, 11.589], [1.672, 2.521, 10.482], [5.07, 6.187, 10.322], [9.384, 10.019, 6.465], [2.674, 8.983, 6.018], [4.204, 9.258, 6.596], [2.622, 1.268, 6.488], [8.585, 3.684, 6.502], [8.774, 4.814, 7.682], [2.877, 6.382, 7.408], [2.302, 1.194, 9.714], [6.706, 0.15, 6.269], [2.934, 7.616, 5.137], [1.292, 8.655, 6.85], [0.23, 10.135, 12.605], [8.154, 0.487, 6.996], [1.854, 2.555, 5.91], [8.446, 8.863, 10.687], [3.22, 4.652, 9.3], [8.016, 0.421, 12.817], [5.507, 3.631, 10.405], [9.471, 7.399, 7.068], [5.2, 3.558, 12.012], [7.084, 4.106, 5.911], [7.185, 6.885, 11.747], [9.516, 0.674, 12.206], [6.386, 0.72, 10.772], [4.788, 7.59, 12.591], [10.009, 3.853, 5.656], [5.543, 4.683, 8.058], [5.474, 10.186, 13.012], [9.707, 6.494, 11.214], [8.36, 7.24, 10.723], [5.612, 5.008, 12.631], [1.533, 9.48, 11.815], [2.164, 1.002, 8.048], [5.642, 6.426, 11.84], [2.068, 5.464, 8.471], [1.476, 3.025, 13.208], [3.887, 1.282, 10.031], [5.996, 2.334, 12.73], [8.352, 6.4, 7.701], [6.032, 5.204, 6.585], [10.206, 9.215, 8.842], [10.016, 3.422, 25.846], [2.51, 10.283, 25.228], [0.423, 1.574, 20.139], [6.949, 3.307, 18.327], [2.294, 6.269, 18.726], [2.746, 10.193, 22.252], [3.952, 8.683, 25.676], [1.085, 3.582, 15.584], [8.297, 4.755, 23.905], [9.201, 5.144, 22.158], [10.594, 8.767, 27.491], [6.54, 3.863, 24.534], [2.54, 1.688, 27.153], [3.721, 1.647, 25.49], [6.896, 3.352, 20.479], [8.096, 1.564, 20.21], [3.937, 1.392, 22.039], [4.77, 3.465, 25.642], [9.327, 1.504, 25.642], [1.218, 10.574, 23.561], [3.698, 8.149, 23.697], [7.451, 4.839, 26.387], [6.63, 10.584, 24.445], [3.027, 5.097, 23.598], [10.407, 7.117, 25.605], [7.853, 7.83, 27.418], [6.578, 6.703, 26.466], [7.762, 5.293, 20.545], [10.521, 10.258, 25.351], [2.145, 3.639, 25.353], [2.621, 8.735, 27.306], [7.434, 2.086, 24.975], [5.558, 6.641, 21.91], [1.267, 7.009, 27.066], [2.364, 6.898, 25.368], [2.535, 1.772, 23.706], [6.62, 7.389, 23.501], [10.585, 6.902, 21.815], [2.533, 5.114, 27.376], [1.536, 3.538, 23.28], [10.428, 1.821, 23.756], [1.574, 1.465, 17.618], [8.704, 8.856, 18.755], [8.55, 9.034, 23.839], [9.36, 5.326, 25.607], [0.756, 8.584, 23.472], [4.2, 4.999, 21.851], [2.225, 8.511, 17.181], [1.747, 6.834, 23.287], [3.664, 5.259, 25.667], [1.152, 3.471, 27.047], [9.407, 4.394, 14.168], [9.023, 8.626, 26.013], [10.536, 1.506, 27.334], [4.099, 8.564, 21.674], [10.874, 5.256, 23.79], [7.713, 0.739, 22.675], [8.02, 10.42, 26.01], [6.741, 10.636, 21.008], [10.557, 5.297, 27.387], [3.45, 4.959, 14.747], [6.037, 8.474, 25.229], [8.037, 6.972, 25.047], [5.641, 5.842, 24.637], [4.582, 6.85, 26.728], [4.948, 10.607, 25.914], [9.821, 2.963, 17.976], [6.056, 9.203, 22.648], [9.431, 1.775, 21.788], [5.051, 1.254, 23.681], [5.665, 3.975, 22.723], [1.328, 10.356, 26.94], [10.522, 7.996, 18.856], [4.721, 10.328, 20.85], [8.222, 7.036, 22.338], [10.629, 3.601, 21.809], [2.946, 3.625, 15.636], [8.182, 3.325, 21.987], [10.312, 10.357, 22.022], [5.62, 1.963, 20.979], [9.662, 10.614, 18.033], [6.248, 6.446, 19.796], [6.472, 9.995, 17.025], [6.8, 4.537, 17.078], [8.313, 5.157, 16.723], [3.64, 2.219, 15.032], [2.574, 8.784, 19.912], [7.88, 9.04, 16.641], [6.113, 3.934, 15.677], [10.608, 1.553, 18.43], [9.68, 1.861, 15.228], [3.421, 3.831, 17.236], [5.809, 5.796, 17.794], [6.788, 10.128, 18.79], [2.923, 6.73, 21.633], [9.566, 8.517, 22.325], [5.056, 9.192, 16.657], [5.239, 4.749, 20.076], [8.437, 9.2, 20.695], [7.656, 7.251, 18.8], [2.91, 9.55, 12.686], [5.16, 7.895, 19.878], [1.812, 7.872, 18.671], [10.359, 3.034, 14.231], [3.006, 3.278, 21.726], [6.482, 0.968, 16.234]]}, "run_times": ["melt and quench of 2 cells with the learned potential PET-MAD, 64 runs (178 atoms): 2,289 to 5,426 s each on 4 vCPUs (AMD EPYC, Intel Xeon).", "r²SCAN relaxation, 127 runs (178 atoms): 216 to 880 s each on 16 vCPUs (AMD EPYC, Intel Xeon).", "HSE06 single point, 4 runs (178 atoms): 954 to 1,669 s each on 16 vCPUs (AMD EPYC, Intel Xeon)."]}